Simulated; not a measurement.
{"formula": "Rb2KNpSe4", "space_group": "P2/m", "property": "band gap", "method": {"name": "HSE06, without phonons or spin–orbit coupling", "program": "dft", "known_error": "We have no test on such magnets, and in our tests on four magnetic dioxides of actinides HSE06 missed the measured gap by 0.3 eV on average."}, "notes": ["Whether the gap is direct is judged in the zone of the magnetic cell, which is twice as large as the crystal's primitive cell and folds its bands.", "Spin–orbit coupling, which is left out, splits a partly filled f shell, and may change this gap markedly.", "The remaining notes are on the crystal's structure and ground state.", "A partly filled 5f shell has several states in r²SCAN, and a calculation can end in one that is up to 0.1 eV per atom above the lowest, with another gap and another ranking of the magnetic orders.", "The ground state's moments on neptunium are the spins alone, without the orbital moments that spin–orbit coupling brings. The real moments on neptunium, and their order, may be quite different, or they may vanish.", "r²SCAN puts the filled 5f levels of neptunium too high and the empty ones too low, so the real gap may be much wider than r²SCAN's.", "r²SCAN+rVV10 can choose the wrong magnetic order, or give one to a crystal that really has none."], "structure": {"cell": {"a": 7.856, "b": 4.345, "c": 8.172, "beta": 107.94}, "sites": [["Rb", "1a", 0, 0, 0], ["Rb", "1e", 0.5, 0.5, 0], ["K", "1f", 0, 0.5, 0.5], ["Np", "1g", 0.5, 0, 0.5], ["Se", "2m", 0.289, 0, 0.699], ["Se", "2n", 0.2976, 0.5, 0.3025]], "relaxed_in": "r²SCAN+rVV10", "starting_structure": "a calculated one from the Alexandria database"}, "values": {"band_gap_eV": 0.81, "gap_type": "indirect", "least_direct_gap_eV": 1.0, "band_gap_with_spin_orbit_eV": null}, "ground_state": {"method": "r²SCAN+rVV10", "program": "dft", "energy_above_hull_meV_per_atom": 78, "band_gap_eV": 0.61, "band_gap_with_spin_orbit_eV": 0.56, "magnetic_order": "antiferromagnetic"}, "notes_on_the_results": {"notes": ["HSE06 with spin–orbit coupling isn't set up here for magnets. The change that the coupling makes in r²SCAN+rVV10 would leave a gap of 0.76 eV, but what it does to this partly filled shell there needn't hold in HSE06."]}, "run_times": {"this_property": ["HSE06 single point with band energies (16 atoms, 18 k-points, bands at 10 k-points, spin-polarised): 25 min on 16 vCPUs (Intel Xeon).", "HSE06 single point with band energies (16 atoms, 18 k-points, bands at 10 k-points, spin-polarised): 15 min on 32 vCPUs (Intel Xeon).", "PBEsol+U single point, 6 runs (16 atoms, 6 k-points, spin-polarised): 24 to 66 s each on 4 vCPUs (Intel Xeon), summing to 5.0 min.", "PBEsol+U search for the lowest filling of the orbitals (16 atoms, 6 k-points, spin-polarised, light settings): 2.6 min on 4 vCPUs (Intel Xeon).", "Together these used 15 vCPU-hours."]}}